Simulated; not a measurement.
{"formula": "Sb2Se3", "space_group": "Pnma", "property": "a dopant's or impurity's charge states, levels and formation energy", "of": {"defect": "W on Sb's site", "site": ["Sb", "4c", 0.3552, 0.9615]}, "series": ["Guests on Sb's site in Sb2Se3 (Pnma)", "W on Sb's site in different crystals"], "results": {"r²SCAN+rVV10": {"method": {"name": "r²SCAN+rVV10 supercell at one k-point, searched from several starting structures in PBEsol, corrected for its size, and set against HSE06's band edges, with the energies of the states that are stable or nearly so from a larger supercell of 120 atoms at four k-points", "program": "VASP 6.6.1 for the supercells and the alignment of the band edges, and our DFT code for the host's permittivities, gap in HSE06 and competing phases, with our own scripts for the search, the relaxations and the size correction", "known_error": "As it's run here, against 33 measured levels of 4d and 5d metals on a site (21 in Si or Ge), this method was 0.18 eV off on average, or 14% of the gap (35% at worst), and mostly too high, where guessing mid-gap is 26% off. Any that it didn't find in the gap (5) count as at its edge. That passed our mark. The tests of the method as it's run here weren't blind: the calculation, and our rules for which values count, were refined after results on those cases had been seen, though nothing was fitted to them. Formation energies were checked only for 8 interstitial 3d metals in Si, and were 0.43 eV (16%) from measured ones on average, and mostly too low.", "formation_energies": "They are VASP's, all lowered by 0.06 eV, which is our DFT code's difference from it on single points at a charge of +2, each with its own elements. That is because VASP's PAW files here are lighter."}, "values": {"host_band_gap_in_HSE06_eV": 1.41, "stable_charges": null, "transition_levels": [{"charges": "+3/+2", "above_valence_band_eV": null, "below_conduction_band_eV": null}, {"charges": "+2/+1", "above_valence_band_eV": null, "below_conduction_band_eV": null}, {"charges": "+1/0", "above_valence_band_eV": null, "below_conduction_band_eV": null}, {"charges": "0/-1", "above_valence_band_eV": null, "below_conduction_band_eV": null}, {"charges": "-1/-2", "above_valence_band_eV": 1.2, "below_conduction_band_eV": 0.21}], "formation_energy_with_fermi_level_at_valence_band_top_eV": {"+3": null, "+2": null, "+1": null, "0": null, "-1": 3.62, "-2": 4.82, "-3": 6.85}, "formation_energy_with_fermi_level_in_mid_gap_eV": null, "growth_for_these_energies": {"favours_the_defect": "most", "chemical_potentials_from_elements_at_0_K_eV": {"W": -0.88, "Sb": 0.0}, "in_equilibrium_with": ["elemental Sb", "solid WSe₂ from the Materials Project"]}, "unpaired_electrons": {"+3": 0, "+2": 1, "+1": 2, "0": 3, "-1": 2, "-2": 3}}, "bader_charges": {"method": "Bader's partition of r²SCAN+rVV10's density in our DFT code, on VASP's structures and spins, in units of e. They are usually much smaller than formal charges.", "by_the_cell's_charge": {"+3": {"guest": 1.48, "atom_that_it_replaces": 1.0, "nearest_neighbours": [{"element": "Se", "count": 5, "mean_charge": -0.56, "in_the_perfect_crystal": -0.67}]}, "+2": {"guest": 1.4, "atom_that_it_replaces": 1.0, "nearest_neighbours": [{"element": "Se", "count": 5, "mean_charge": -0.6, "in_the_perfect_crystal": -0.67}]}, "0": {"guest": 1.22, "atom_that_it_replaces": 1.0, "nearest_neighbours": [{"element": "Se", "count": 5, "mean_charge": -0.69, "in_the_perfect_crystal": -0.67}]}, "−1": {"guest": 1.27, "atom_that_it_replaces": 1.0, "nearest_neighbours": [{"element": "Se", "count": 6, "mean_charge": -0.71, "in_the_perfect_crystal": -0.67}]}, "−2": {"guest": 1.25, "atom_that_it_replaces": 1.0, "nearest_neighbours": [{"element": "Se", "count": 6, "mean_charge": -0.72, "in_the_perfect_crystal": -0.67}]}}}, "second_code": {"method": "Our DFT code repeated the stable states in r²SCAN+rVV10 as single points on VASP's structures and spins, with its own PAW files and its own energies of the elements. It then searched each for a lower electronic state, with the spin free and the atoms held. The structures, the band edges, any change in a larger supercell and any hydrogen-like estimate are taken from the first calculation, so those aren't checked.", "levels_above_valence_band": {"(−1/−2)": {"VASP_eV": 1.2, "dft_eV": 1.22, "difference_as_percent_of_the_gap": 1.4}}, "search_by_charge": {"+3": "It found no state more than 0.05 eV lower.", "+2": "It found no state more than 0.05 eV lower.", "0": "It found no state more than 0.05 eV lower.", "−1": "It found no state more than 0.05 eV lower.", "−2": "It found no state more than 0.05 eV lower."}}}, "HSE06": {"method": {"name": "HSE06 supercell at one k-point, with the atoms relaxed from where r²SCAN+rVV10 left them after a search in PBEsol, and corrected for its size, with r²SCAN+rVV10's changes of energy in a larger supercell of 120 atoms at four k-points", "program": "Our DFT code, after the semilocal runs in VASP 6.6.1, with our own scripts for the search, the relaxations and the size correction", "known_error": "As it's run here, against 33 measured levels of 4d and 5d metals on a site (21 in Si or Ge), this method was 0.12 eV off on average, or 10% of the gap (32% at worst), and mostly too high, where guessing mid-gap is 26% off. Any that it didn't find in the gap (6) count as at its edge. That passed our mark. The tests of the method as it's run here weren't blind: the calculation, and our rules for which values count, were refined after results on those cases had been seen, though nothing was fitted to them."}, "values": {"host_band_gap_eV": 1.44, "stable_charges": null, "transition_levels": [{"charges": "+3/+2", "above_valence_band_eV": null, "below_conduction_band_eV": null}, {"charges": "+2/0", "above_valence_band_eV": null, "below_conduction_band_eV": null}, {"charges": "0/-1", "above_valence_band_eV": null, "below_conduction_band_eV": null}, {"charges": "-1/-2", "above_valence_band_eV": 1.28}]}}, "DD-RSH-CAM": {"method": {"name": "DD-RSH-CAM supercell at one k-point, with the atoms relaxed from where r²SCAN+rVV10 left them after a search in PBEsol, and corrected for its size, with r²SCAN+rVV10's changes of energy in a larger supercell of 120 atoms at four k-points", "program": "Our DFT code, after the semilocal runs in VASP 6.6.1, with our own scripts for the search, the relaxations and the size correction", "known_error": "As it's run here, against 31 measured levels of 4d and 5d metals on a site (21 in Si or Ge), this method was 0.17 eV off on average, or 13% of the gap (32% at worst), and mostly too high, where guessing mid-gap is 25% off. Any that it didn't find in the gap (6) count as at its edge. That passed our mark. It gave no value for 2 more. The tests of the method as it's run here weren't blind: the calculation, and our rules for which values count, were refined after results on those cases had been seen, though nothing was fitted to them."}, "values": {"host_band_gap_eV": 1.37, "stable_charges": null, "transition_levels": [{"charges": "+3/+2", "above_valence_band_eV": null, "below_conduction_band_eV": null}, {"charges": "+2/0", "above_valence_band_eV": null, "below_conduction_band_eV": null}, {"charges": "0/-1", "above_valence_band_eV": null, "below_conduction_band_eV": null}, {"charges": "-1/-2", "above_valence_band_eV": null, "below_conduction_band_eV": null}]}}}, "explaining_quantities": {"about": "These are for the first supercell, and the charges that came out stable, except those whose energy is only an estimate. Each functional relaxes from the last one's structure, and stops once it's predicted to gain under 8 meV more (16 in r²SCAN, after its first step), so distances may be a few hundredths of an Å off its own minimum, or still the last one's. One k-point can split bonds that should be equal, by as much as 6% for a soft centre in a narrow gap, and so a splitting of that size doesn't show a real distortion. A guest's move off its site may be false too. Orbitals are Kohn–Sham ones at the supercell's one k-point, which misses the band edges, and count from that functional's own valence-band top with no correction for the cell's charge, so they aren't transition levels. The nearest atoms needn't all be bonded.", "host_band_edges_on_r²SCAN+rVV10's_structure_with_the_mean_potentials_aligned": {"r²SCAN+rVV10": {"valence_band_top_eV": 0.0, "conduction_band_bottom_eV": 1.09}, "HSE06": {"valence_band_top_eV": -0.21, "conduction_band_bottom_eV": 1.21}}, "host_static_permittivity_in_r²SCAN_principal_values": [12.8, 101.4, 108.6], "r²SCAN+rVV10": {"moments_and_shares": "within VASP's atomic spheres", "nearest_atoms_of_the_replaced_atom_Å": {"Se": [2.6, 2.8, 2.81, 2.99, 3.01]}, "by_charge": {"+3": {"is_settled": false, "nearest_atoms_Å": {"Se": [2.28, 2.46, 2.47, 2.56, 2.58]}, "guest_off_its_site_Å": 0.72, "largest_move_of_a_host_atom_Å": 0.45, "the_cell's_moment_μB": 0, "highest_filled_orbital": {"eV": 0.03, "percent_on_the_guest": 1}, "lowest_empty_orbital": {"percent_on_the_guest": 53}}, "+2": {"is_settled": false, "nearest_atoms_Å": {"Se": [2.28, 2.5, 2.5, 2.59, 2.59]}, "largest_move_of_a_host_atom_Å": 0.48, "the_cell's_moment_μB": 1, "highest_filled_orbital": {"eV": 0.29, "percent_on_the_guest": 49}, "lowest_empty_orbital": {"eV": 0.93, "percent_on_the_guest": 55}}, "0": {"is_settled": false, "nearest_atoms_Å": {"Se": [2.46, 2.61, 2.61, 2.61, 2.61]}, "guest_off_its_site_Å": 0.32, "largest_move_of_a_host_atom_Å": 0.42, "the_cell's_moment_μB": 3, "moment_on_the_guest_μB": 2.25, "highest_filled_orbital": {"eV": 0.59, "percent_on_the_guest": 54}, "lowest_empty_orbital": {"eV": 1.31, "percent_on_the_guest": 5}}, "-1": {"is_settled": false, "nearest_atoms_Å": {"Se": [2.56, 2.58, 2.62, 2.63, 2.65, 2.65]}, "guest_off_its_site_Å": 0.4, "largest_move_of_a_host_atom_Å": 1.08, "the_cell's_moment_μB": 2, "moment_on_the_guest_μB": 2.1, "highest_filled_orbital": {"percent_on_the_guest": 6}, "lowest_empty_orbital": {"eV": 1.24, "percent_on_the_guest": 11}}, "-2": {"is_settled": false, "nearest_atoms_Å": {"Se": [2.54, 2.58, 2.61, 2.61, 2.63, 2.66]}, "guest_off_its_site_Å": 0.27, "largest_move_of_a_host_atom_Å": 1.15, "the_cell's_moment_μB": 3, "moment_on_the_guest_μB": 2.18, "highest_filled_orbital": {"eV": 0.64, "percent_on_the_guest": 48}, "lowest_empty_orbital": {"eV": 1.25, "percent_on_the_guest": 5}}}}, "HSE06": {"moments_and_shares": "Hirshfeld's and Voronoi's, in our DFT code", "nearest_atoms_of_the_replaced_atom_Å": {"Se": [2.58, 2.79, 2.8, 2.97, 2.99]}, "by_charge": {"+3": {"is_settled": false, "nearest_atoms_Å": {"Se": [2.27, 2.45, 2.46, 2.55, 2.56]}, "guest_off_its_site_Å": 0.73, "the_cell's_moment_μB": 0, "highest_filled_orbital": {"eV": 0.04, "percent_on_the_guest": 0}, "lowest_empty_orbital": {"eV": 0.92, "percent_on_the_guest": 35}}, "+2": {"is_settled": false, "nearest_atoms_Å": {"Se": [2.27, 2.5, 2.5, 2.58, 2.58]}, "guest_off_its_site_Å": 0.78, "largest_move_of_a_host_atom_Å": 0.49, "the_cell's_moment_μB": 1, "moment_on_the_guest_μB": 0.76, "highest_filled_orbital": {"percent_on_the_guest": 28}, "lowest_empty_orbital": {"eV": 1.36, "percent_on_the_guest": 34}}, "0": {"is_settled": false, "nearest_atoms_Å": {"Se": [2.47, 2.61, 2.61, 2.62, 2.62]}, "guest_off_its_site_Å": 0.29, "largest_move_of_a_host_atom_Å": 0.4, "the_cell's_moment_μB": 3, "moment_on_the_guest_μB": 2.27, "highest_filled_orbital": {"eV": 0.49, "percent_on_the_guest": 33}, "lowest_empty_orbital": {"eV": 1.74, "percent_on_the_guest": 2}}, "-1": {"is_settled": false, "nearest_atoms_Å": {"Se": [2.57, 2.59, 2.63, 2.63, 2.63, 2.64]}, "largest_move_of_a_host_atom_Å": 1.04, "the_cell's_moment_μB": 2, "moment_on_the_guest_μB": 2.14, "highest_filled_orbital": {"eV": 0.63, "percent_on_the_guest": 2}, "lowest_empty_orbital": {"eV": 1.67, "percent_on_the_guest": 4}}, "-2": {"is_settled": false, "nearest_atoms_Å": {"Se": [2.56, 2.57, 2.61, 2.63, 2.63, 2.63]}, "largest_move_of_a_host_atom_Å": 1.19, "the_cell's_moment_μB": 3, "moment_on_the_guest_μB": 2.18, "highest_filled_orbital": {"eV": 0.6, "percent_on_the_guest": 25}, "lowest_empty_orbital": {"eV": 1.66, "percent_on_the_guest": 2}}}}, "DD-RSH-CAM": {"moments_and_shares": "Hirshfeld's and Voronoi's, in our DFT code", "nearest_atoms_of_the_replaced_atom_Å": {"Se": [2.58, 2.79, 2.8, 2.98, 3.0]}, "by_charge": {"+3": {"is_settled": false, "nearest_atoms_Å": {"Se": [2.27, 2.45, 2.46, 2.55, 2.56]}, "guest_off_its_site_Å": 0.73, "the_cell's_moment_μB": 0, "highest_filled_orbital": {"eV": 0.03, "percent_on_the_guest": 0}, "lowest_empty_orbital": {"eV": 0.88, "percent_on_the_guest": 34}}, "+2": {"is_settled": false, "nearest_atoms_Å": {"Se": [2.27, 2.5, 2.5, 2.58, 2.58]}, "guest_off_its_site_Å": 0.78, "largest_move_of_a_host_atom_Å": 0.49, "the_cell's_moment_μB": 1, "moment_on_the_guest_μB": 0.81, "highest_filled_orbital": {"eV": 0.11, "percent_on_the_guest": 26}, "lowest_empty_orbital": {"eV": 1.26, "percent_on_the_guest": 35}}, "0": {"is_settled": false, "nearest_atoms_Å": {"Se": [2.48, 2.62, 2.62, 2.62, 2.62]}, "guest_off_its_site_Å": 0.29, "largest_move_of_a_host_atom_Å": 0.39, "the_cell's_moment_μB": 3, "moment_on_the_guest_μB": 2.31, "highest_filled_orbital": {"eV": 0.38, "percent_on_the_guest": 30}, "lowest_empty_orbital": {"eV": 1.66, "percent_on_the_guest": 2}}, "-1": {"is_settled": false, "nearest_atoms_Å": {"Se": [2.57, 2.6, 2.63, 2.64, 2.64, 2.64]}, "guest_off_its_site_Å": 0.39, "largest_move_of_a_host_atom_Å": 1.05, "the_cell's_moment_μB": 2, "moment_on_the_guest_μB": 2.18, "highest_filled_orbital": {"percent_on_the_guest": 2}, "lowest_empty_orbital": {"eV": 1.55, "percent_on_the_guest": 4}}, "-2": {"is_settled": false, "nearest_atoms_Å": {"Se": [2.57, 2.57, 2.62, 2.64, 2.65, 2.65]}, "guest_off_its_site_Å": 0.27, "largest_move_of_a_host_atom_Å": 1.18, "the_cell's_moment_μB": 3, "moment_on_the_guest_μB": 2.23, "highest_filled_orbital": {"eV": 0.54, "percent_on_the_guest": 16}, "lowest_empty_orbital": {"eV": 1.59, "percent_on_the_guest": 2}}}}}, "structure": {"host": {"relaxed_in": "r²SCAN+rVV10", "relaxed_by": "our DFT code", "cell": {"a": 12.011, "b": 3.989, "c": 11.609}, "sites": [["Sb", "4c", 0.0304, 0.25, 0.171], ["Sb", "4c", 0.3552, 0.25, 0.9615], ["Se", "4c", 0.0531, 0.25, 0.6286], ["Se", "4c", 0.2104, 0.25, 0.3061], ["Se", "4c", 0.3721, 0.25, 0.5542]], "starting_structure": "a measured one from the Crystallography Open Database"}, "defect_in_r²SCAN+rVV10": {"supercell_vectors_Å": [[0.0, 0.0, -11.609], [0.0, -11.966, 0.0], [-12.011, 0.0, 0.0]], "the_16_nearest_atoms_from_the_guest_by_charge_Å": {"+3, not settled": [["Se", 2.01, -0.01, -1.08], ["Se", -1.19, 1.69, -1.33], ["Se", -1.21, -1.72, -1.3], ["Se", 0.36, 1.74, 1.85], ["Se", 0.36, -1.73, 1.88], ["Sb", 2.98, -2.05, 1.26], ["Sb", 2.98, 2.08, 1.23], ["Sb", 0.84, 1.96, -3.33], ["Sb", 0.81, -1.99, -3.33], ["Sb", -0.6, -3.99, 0.28], ["Sb", -0.59, 4.0, 0.26], ["Se", -3.35, 1.95, 1.33], ["Se", -3.38, -2.05, 1.33], ["Se", 1.79, -4.01, -0.78], ["Se", 1.81, 4.01, -0.78], ["Se", -0.51, -0.01, -4.51]], "+2, not settled": [["Se", 1.99, -0.01, -1.11], ["Se", -1.25, 1.71, -1.33], ["Se", -1.28, -1.72, -1.3], ["Se", 0.31, 1.75, 1.88], ["Se", 0.31, -1.74, 1.9], ["Sb", 2.89, -2.04, 1.26], ["Sb", 2.9, 2.08, 1.23], ["Sb", 0.76, 1.96, -3.32], ["Sb", 0.74, -1.99, -3.33], ["Sb", -0.71, -3.96, 0.27], ["Sb", -0.69, 3.96, 0.27], ["Se", -3.4, 1.95, 1.34], ["Se", -3.44, -2.05, 1.34], ["Se", 1.7, -4.02, -0.76], ["Se", 1.73, 4.03, -0.76], ["Se", -0.56, -0.02, -4.51]], "0, not settled": [["Se", 2.21, -0.04, -1.09], ["Se", 0.8, 1.81, 1.69], ["Se", 0.78, -1.83, 1.69], ["Se", -0.94, -1.83, -1.61], ["Se", -0.94, 1.79, -1.65], ["Se", -2.93, 1.73, 1.07], ["Se", -3.0, -2.22, 1.1], ["Sb", 3.31, 1.97, 0.79], ["Sb", 3.3, -1.98, 0.8], ["Sb", -0.26, 3.93, 0.0], ["Sb", -0.27, -3.97, 0.01], ["Sb", 1.12, 1.93, -3.38], ["Sb", 1.12, -2.03, -3.37], ["Se", -2.03, -0.19, 4.02], ["Se", 2.12, 3.98, -1.07], ["Sb", 1.86, -0.01, 4.26]], "-1, not settled": [["Se", -2.39, 0.72, 0.58], ["Se", 2.3, -0.09, -1.16], ["Se", 0.95, 1.77, 1.68], ["Se", 0.86, -1.87, 1.63], ["Se", -0.81, -1.91, -1.65], ["Se", -0.75, 1.81, -1.79], ["Sb", -0.09, 3.89, -0.09], ["Sb", 3.38, -1.99, 0.69], ["Sb", 3.42, 1.92, 0.72], ["Sb", -0.11, -4.02, -0.04], ["Sb", 1.37, 1.86, -3.41], ["Se", -2.85, -2.78, 1.08], ["Sb", 1.28, -2.1, -3.35], ["Se", -1.81, -0.57, 4.03], ["Sb", -3.86, -0.62, 2.26], ["Sb", 2.01, -0.09, 4.19]], "-2, not settled": [["Se", 2.3, -0.05, -1.09], ["Se", -2.32, 0.95, 0.58], ["Se", -0.88, -1.85, -1.62], ["Se", 0.79, -1.81, 1.7], ["Se", 0.89, 1.79, 1.72], ["Se", -0.73, 1.84, -1.77], ["Sb", -0.17, 3.9, 0.01], ["Sb", 3.32, -1.97, 0.79], ["Sb", -0.25, -3.94, 0.06], ["Sb", 3.38, 1.95, 0.8], ["Sb", 1.28, -2.05, -3.26], ["Se", -2.89, -2.66, 1.15], ["Sb", 1.38, 1.93, -3.36], ["Se", -1.97, -0.26, 4.14], ["Sb", -4.03, 0.13, 2.34], ["Se", 0.15, -0.06, -4.68]]}}}, "notes": {"on all the methods": ["Charges from +3 to −3 were calculated, in a supercell of 60 atoms whose images lie 11.6 Å apart. There, at one mean-value k-point, away from Γ, VASP relaxed 188 defect structures with PBEsol, and then, with r²SCAN+rVV10, the best at each charge that the defect held. A relaxation stops, often at its first step in the second functional, once it is predicted to gain under 4 meV more in the first or 8 meV in the second (16 after its first step), and that gain is counted. One that runs out of steps may have up to 50 meV left. The size correction (after Kumagai and Oba) uses a static permittivity of 13 to 109 by axis. Of the structures in PBEsol, 84 began from random distortions on the reported site, at charges of +3, +2, +1, 0, −1, −2 and −3, and 24 of these came to no usable end. Where PBEsol left other forms near the best there, the lowest few were relaxed in r²SCAN+rVV10 too. Last, 14 in PBEsol began from the best structure of a nearby charge. That stage, with its finds carried to nearby charges, lowered the first supercell's own state by 0.55 eV at −1 and 1.02 eV at −2. Since the first supercell's size can decide between close structures, three more of them, at charges of +1, 0 and −2, were relaxed in r²SCAN+rVV10 in a larger one too. No clearly lower state came of that. Each of two sites of Sb had its own search through the charges. The numbers here are for the site Sb2, on which the defect costs least in r²SCAN+rVV10, to within 0.05 eV, at a charge of 0.", "The levels on the other site are only for information, and are from r²SCAN+rVV10's energies in the first supercell, counted from HSE06's valence-band top. On Sb1 it costs 0.04 eV more in mid-gap, and has (+3/+2) at 0.66 eV; (+2/+1) at 0.78 eV; (+1/0) at 0.94 eV.", "Only the nearest neighbours are listed, so longer bonds may be left out.", "An element's sites are numbered in the order in which the structure lists them.", "Every value leaves out spin–orbit coupling, which in r²SCAN+rVV10 narrows the host's gap by 0.09 eV (8%). It is strong in the 5d shell of W, so any level or spin that involves that shell is less sure.", "The host was relaxed with its symmetry kept. On a coarser k-mesh that both codes took, VASP's gap with the supercell's PAW files differs from our DFT code's in HSE06 by −0.030 eV (−2.1%), and in DD-RSH-CAM by −0.054 eV (−4.0%). The conduction-band bottom is set by our DFT code's gap, so depths below it from VASP's cells would change by as much against VASP's own.", "DD-RSH-CAM's share of exact exchange comes from the electronic permittivity in r²SCAN, and wasn't made self-consistent. Fitted to the screening in the random-phase approximation on r²SCAN's bands, its inverse range is 1.19 Å⁻¹.", "The search can still miss a lower structure. In 91 settled defects of a random sample, twelve further random starting structures at each charge that they held lowered the least energy at some Fermi level by over 0.1 eV in 11, in r²SCAN's first supercell. The median of those falls was 0.4 eV (17% of the gap), and the largest 1.9 eV. Counting unstable charges too, 27 of 424 states fell by over 0.1 eV. This record's values include no such further random structures.", "To scale any error here, 0.1 eV is 7.1% of this crystal's gap in HSE06. The tests and other runs of ours that the methods' notes cite mostly used earlier builds of the programs."], "on r²SCAN+rVV10": ["Aligned by the mean electrostatic potential, HSE06's valence-band top lies 0.21 eV below r²SCAN+rVV10's, and its conduction-band bottom 0.12 eV above r²SCAN+rVV10's, whose gap is 1.09 eV with the supercell's settings. Unless it is said below, a deep level stays put while those edges move, so its depth changes by that edge's shift.", "With r²SCAN+rVV10, VASP also relaxed the states that are stable or nearly so in a larger supercell, of 120 atoms whose images lie 16.7 Å apart, and corrected them likewise. That changed their energies by −0.11 eV at +3, −0.15 eV at +2, −0.12 eV at +2 with the electron trapped, −0.07 eV at +1, −0.03 eV at 0, +0.07 eV at −1 and +0.18 eV at −2. In that cell they and the perfect crystal were last relaxed with four k-points in place of one, which by itself changed their energies by up to 0.03 eV, except that a state with a trapped or a widely spread carrier kept one, and takes that change from a state without it. The results include those changes, while the structures and the relaxation that follows a capture are the first cell's. Any other charge takes the change of the nearest one that was repeated without a trapped carrier. Counting from the valence-band top, the first cell alone gave (+3/+2) at 0.63 eV; (+2/0) at 0.85 eV; (0/−1) at 1.02 eV; (−1/−2) at 1.08 eV. Not all of that is settled. A still larger cell might move (0/−1), (−1/−2) and the formation energy by up to as much again, either way.", "At a charge of +3, it has 5 Se at 2.28 to 2.58 Å, where Sb had 5 Se at 2.60 to 2.99 Å, and lies 0.7 Å off the site. At a charge of +2, with one unpaired electron and 77% of the atoms' spin on one W, it has 5 Se at 2.28 to 2.59 Å, where Sb had 5 Se at 2.60 to 2.99 Å, and lies 0.8 Å off the site. At a charge of 0, with three unpaired electrons and 82% of the atoms' spin on one W, it has 5 Se at 2.46 to 2.61 Å, where Sb had 5 Se at 2.60 to 2.99 Å, and lies 0.3 Å off the site. At a charge of −1, with two unpaired electrons and 73% of the atoms' spin on one W, it has 6 Se at 2.56 to 2.65 Å, where Sb had 5 Se at 2.60 to 2.99 Å, and lies 0.4 Å off the site, and one Se atom has moved 1.1 Å towards the defect's site. At a charge of −2, with three unpaired electrons and 83% of the atoms' spin on one W, it has 6 Se at 2.54 to 2.66 Å, where Sb had 5 Se at 2.60 to 2.99 Å, and lies 0.3 Å off the site, and one Se atom has moved 1.2 Å towards the defect's site.", "The following capture's numbers are only for information, and aren't settled, since the energy of one of its two charges isn't. At a charge of +3 the defect can capture an electron from the conduction-band bottom, which frees 0.82 eV. The atoms then move, by 2.4 amu^½ Å in mass-weighted distance, and give 0.16 eV to phonons, so the emission peaks at 0.66 eV. Of that relaxation, 0.06 eV is the correction for the cell's size, mostly for the ions' polarisation beyond it. The motion and its forces are only those within the cell. By the forces that set off that motion, the phonons' mean energy is 18 meV, and so the Huang–Rhys factor is 9.3. That makes the band 0.13 eV wide at half its height in the cold, and 0.22 eV at 300 K. The two states' parabolas cross 0.66 eV up, which is the classical barrier to capture without light. Any error in HSE06's gap passes into these energies.", "At a charge of −1 and −3 at least one starting structure didn't settle, or moved atoms too far out for this cell, and is left out. Where W has a partly filled d or f shell, its levels are less sure, since r²SCAN misplaces such a shell. At a charge of +3 the search's last stage found a form 0.5 eV lower in PBEsol. It isn't counted, since it moved atoms too far out for this cell, may have distorted the crystal as a whole, or didn't settle in r²SCAN+rVV10, so such a state isn't ruled out, and the energy and levels at that charge may be off by as much. At a charge of +2 the search's last stage found a form 0.3 eV lower in PBEsol. It isn't counted, since it moved atoms too far out for this cell, may have distorted the crystal as a whole, or didn't settle in r²SCAN+rVV10, so such a state isn't ruled out, and the energy and levels at that charge may be off by as much. At a charge of +1 the search's last stage found a form 0.4 eV lower in PBEsol. It isn't counted, since it moved atoms too far out for this cell, may have distorted the crystal as a whole, or didn't settle in r²SCAN+rVV10, so such a state isn't ruled out, and the energy and levels at that charge may be off by as much. At a charge of 0 the search's last stage found a form 0.3 eV lower in PBEsol. It isn't counted, since it moved atoms too far out for this cell, may have distorted the crystal as a whole, or didn't settle in r²SCAN+rVV10, so such a state isn't ruled out, and the energy and levels at that charge may be off by as much. That near the conduction-band bottom, and at so high a charge, (−1/−2) may not lie in the gap at all, given the error of the correction for the cell's size.", "At a charge of +3 a lower form was found that couldn't be counted, so its energy and levels aren't settled. At a charge of +2 a lower form was found that couldn't be counted, so its energy and levels aren't settled. At a charge of 0 a lower form was found that couldn't be counted, so its energy and levels aren't settled. At a charge of +1 a lower form was found that couldn't be counted, so its energy and levels aren't settled. That charge may be the lowest in mid-gap, so the energy there isn't settled.", "These numbers aren't settled, and are only for information. The charges that came out stable are +3, +2, 0, −1 and −2. With the Fermi level at the valence-band top, the formation energy came out at 0.10 eV at a charge of +3, 0.70 eV at +2, 1.66 eV at +1 and 2.51 eV at 0. Counted from the valence-band top, the runs put the level (+3/+2) at 0.59 eV, the level (+2/0) at 0.90 eV and the level (0/−1) at 1.12 eV. In mid-gap the formation energy came out at 2.11 eV.", "At a charge of −3, where it isn't stable, the last carriers may be the band's own, which only so small a cell holds near the defect. Its structure at a charge of +1 isn't described here, and may differ by bonds that are broken or made.", "The chemical potentials rest on energies at 0 K in r²SCAN+rVV10, by our DFT code, of the elements, the host and any competing phases, each relaxed within its symmetry and searched for lower magnetic states in small cells. Those phases were picked from lists of known and predicted crystals by earlier calculations and learned potentials' estimates, so one may have been missed. Unmeasured cells that seem to be only the host with a little of the guest weren't counted."], "on HSE06": ["Our DFT code then relaxed the perfect cell and nine of the defect's structures in HSE06, on the same lattice but without dispersion forces. The perfect cell's atoms moved by up to 0.03 Å, which gained 0.14 eV, and the defect's structures were given the same moves beforehand. The valence-band top and the gap of 1.44 eV are HSE06's by our DFT code for the crystal's own cell, whose atoms were relaxed likewise, but on a k-mesh and with its symmetry kept. That widened the gap by 0.03 eV.", "The study in r²SCAN has these doubts. At a charge of +3 a lower form was found that couldn't be counted, so its energy and levels aren't settled. At a charge of +2 a lower form was found that couldn't be counted, so its energy and levels aren't settled. At a charge of 0 a lower form was found that couldn't be counted, so its energy and levels aren't settled. At a charge of +1 a lower form was found that couldn't be counted, so its energy and levels aren't settled. That charge may be the lowest in mid-gap, so the energy there isn't settled. The hybrid started only from its structures, so a level beside a charge of +3, +2, +1 and 0 isn't settled here either.", "At each structure's end our DFT code searched for a lower electronic state, with the net spin free. The atoms were held in that search, so it can miss a state that is lower only once they have moved. For the states that count it found none more than 0.03 eV lower.", "With r²SCAN+rVV10, VASP also relaxed the states that are stable or nearly so in a larger supercell, of 120 atoms whose images lie 16.7 Å apart, and corrected them likewise. That changed their energies by −0.11 eV at +3, −0.15 eV at +2, −0.07 eV at +1, −0.03 eV at 0, +0.07 eV at −1 and +0.18 eV at −2. In that cell they and the perfect crystal were last relaxed with four k-points in place of one, which by itself changed their energies by up to 0.03 eV, except that a state with a trapped or a widely spread carrier kept one, and takes that change from a state without it. HSE06 wasn't run in that cell, and its energies at those charges are given the same changes. A still larger cell might move a level by up to as much again, either way. Any other charge takes the change of the nearest one that was repeated without a trapped carrier. Where its own electron is spread and not trapped, that state takes the change of the one without it.", "As the Fermi level rises through the gap, the defect's charge seems to go from +3 to +2, then 0, then −1, then −2. (+3/+2) isn't settled, and came out 0.48 eV above the valence-band top and 0.96 eV below the conduction-band bottom. (+2/0) isn't settled, and came out 0.84 eV above the valence-band top and 0.60 eV below the conduction-band bottom. It takes more than one electron at once, but there the charge +1 lies 0.06 eV higher, so near that a negative U isn't shown. (0/−1) isn't settled, and came out 1.16 eV above the valence-band top and 0.28 eV below the conduction-band bottom. (−1/−2) lies 1.28 eV above the valence-band top and 0.16 eV below the conduction-band bottom.", "Counting from the valence-band top, the study from r²SCAN+rVV10's energies, in HSE06's gap of 1.41 eV on r²SCAN's structure, has (+3/+2) at 0.59 eV; (+2/0) at 0.90 eV; (0/−1) at 1.12 eV; (−1/−2) at 1.20 eV. Not all of that study's levels are settled.", "At a charge of +3, it has 5 Se at 2.27 to 2.56 Å, where Sb had 5 Se at 2.57 to 2.98 Å, and lies 0.7 Å off the site. At a charge of +2, with one unpaired electron and 67% of the atoms' spin on one W, it has 5 Se at 2.27 to 2.58 Å, where Sb had 5 Se at 2.57 to 2.98 Å, and lies 0.8 Å off the site. At a charge of 0, with three unpaired electrons and 76% of the atoms' spin on one W, it has 5 Se at 2.47 to 2.62 Å, where Sb had 5 Se at 2.57 to 2.98 Å, and lies 0.3 Å off the site. At a charge of −1, with two unpaired electrons and 62% of the atoms' spin on one W, it has 6 Se at 2.57 to 2.64 Å, where Sb had 5 Se at 2.57 to 2.98 Å, and lies 0.4 Å off the site, and one Se atom has moved 1.0 Å towards the defect's site. At a charge of −2, with three unpaired electrons and 73% of the atoms' spin on one W, it has 6 Se at 2.56 to 2.63 Å, where Sb had 5 Se at 2.57 to 2.98 Å, and lies 0.3 Å off the site, and one Se atom has moved 1.2 Å towards the defect's site.", "The defect's own relaxation in HSE06 gained 0.03 eV at +3, 0.03 eV at +2, 0.04 eV at +1, 0.03 eV at 0, 0.05 eV at −1, 0.09 eV at −2 and 0.07 eV at −3.", "The following capture's numbers are only for information, and aren't settled, since one of its two states isn't counted as stable. At a charge of 0 the defect can capture a hole from the valence-band top, which frees 0.78 eV. The atoms then move, by 6.5 amu^½ Å in mass-weighted distance, and give 0.19 eV to phonons, so the emission peaks at 0.58 eV. Of that relaxation, 0.09 eV is the correction for the cell's size, mostly for the ions' polarisation beyond it. The motion and its forces are only those within the cell. By the forces that set off that motion, the phonons' mean energy is 23 meV, and so the Huang–Rhys factor is 8.6. That makes the band 0.16 eV wide at half its height in the cold, and 0.24 eV at 300 K. The two states' parabolas cross 0.44 eV up, which is the classical barrier to capture without light. Any error in HSE06's gap passes into these energies. This capture is at the level (+1/0), 0.78 eV above the valence-band top and 0.66 eV below the conduction-band bottom. That isn't among the levels above, since the state at a charge of +1 misses being stable by 0.06 eV where it comes nearest. In that state, with two unpaired electrons and 75% of the atoms' spin on one W, it has 5 Se at 2.35 to 2.60 Å, where Sb had 5 Se at 2.57 to 2.98 Å, and lies 0.5 Å off the site.", "At a charge of −1 and −3 at least one starting structure didn't settle, or moved atoms too far out for this cell, and is left out. Where W has a partly filled d or f shell, its levels are less sure, since its starting structures and spins come from semilocal functionals, and a hybrid too can misplace such a shell. At a charge of +3 the search's last stage found a form 0.5 eV lower in PBEsol. It isn't counted, since it moved atoms too far out for this cell, may have distorted the crystal as a whole, or didn't settle in r²SCAN+rVV10, so such a state isn't ruled out, and the energy and levels at that charge may be off by as much. At a charge of +2 the search's last stage found a form 0.3 eV lower in PBEsol. It isn't counted, since it moved atoms too far out for this cell, may have distorted the crystal as a whole, or didn't settle in r²SCAN+rVV10, so such a state isn't ruled out, and the energy and levels at that charge may be off by as much. At a charge of +1 the search's last stage found a form 0.4 eV lower in PBEsol. It isn't counted, since it moved atoms too far out for this cell, may have distorted the crystal as a whole, or didn't settle in r²SCAN+rVV10, so such a state isn't ruled out, and the energy and levels at that charge may be off by as much. At a charge of 0 the search's last stage found a form 0.3 eV lower in PBEsol. It isn't counted, since it moved atoms too far out for this cell, may have distorted the crystal as a whole, or didn't settle in r²SCAN+rVV10, so such a state isn't ruled out, and the energy and levels at that charge may be off by as much. That near the conduction-band bottom, and at so high a charge, (−1/−2) may not lie in the gap at all, given the error of the correction for the cell's size."], "on DD-RSH-CAM": ["Our DFT code then relaxed the perfect cell and nine of the defect's structures in DD-RSH-CAM, on the same lattice but without dispersion forces. The perfect cell's atoms moved by up to 0.03 Å, which gained 0.07 eV, and the defect's structures were given the same moves beforehand. The valence-band top and the gap of 1.37 eV are DD-RSH-CAM's by our DFT code for the crystal's own cell, whose atoms were relaxed likewise, but on a k-mesh and with its symmetry kept. That widened the gap by 0.02 eV. DD-RSH-CAM's share of exact exchange falls from 100% at short range to 7% at long range, which is the inverse of the crystal's electronic permittivity, and is half way between at 0.4 Å.", "The study in r²SCAN has these doubts. At a charge of +3 a lower form was found that couldn't be counted, so its energy and levels aren't settled. At a charge of +2 a lower form was found that couldn't be counted, so its energy and levels aren't settled. At a charge of 0 a lower form was found that couldn't be counted, so its energy and levels aren't settled. At a charge of +1 a lower form was found that couldn't be counted, so its energy and levels aren't settled. That charge may be the lowest in mid-gap, so the energy there isn't settled. The hybrid started only from its structures, so a level beside a charge of +3, +2, +1 and 0 isn't settled here either.", "This hybrid lacks a form that a semilocal search found. A form at a charge of 0, which couldn't be counted, may leave −1 unstable, so the energy and levels at −1 aren't settled.", "At each structure's end our DFT code searched for a lower electronic state, with the net spin free. The atoms were held in that search, so it can miss a state that is lower only once they have moved. For the states that count it found none more than 0.03 eV lower.", "With r²SCAN+rVV10, VASP also relaxed the states that are stable or nearly so in a larger supercell, of 120 atoms whose images lie 16.7 Å apart, and corrected them likewise. That changed their energies by −0.11 eV at +3, −0.15 eV at +2, −0.07 eV at +1, −0.03 eV at 0, +0.07 eV at −1 and +0.18 eV at −2. In that cell they and the perfect crystal were last relaxed with four k-points in place of one, which by itself changed their energies by up to 0.03 eV, except that a state with a trapped or a widely spread carrier kept one, and takes that change from a state without it. DD-RSH-CAM wasn't run in that cell, and its energies at those charges are given the same changes. A still larger cell might move a level by up to as much again, either way. Any other charge takes the change of the nearest one that was repeated without a trapped carrier. Where its own electron is spread and not trapped, that state takes the change of the one without it.", "As the Fermi level rises through the gap, the defect's charge seems to go from +3 to +2, then 0, then −1, then −2. (+3/+2) isn't settled, and came out 0.43 eV above the valence-band top and 0.94 eV below the conduction-band bottom. (+2/0) isn't settled, and came out 0.73 eV above the valence-band top and 0.65 eV below the conduction-band bottom. It takes more than one electron at once, but there the charge +1 lies 0.07 eV higher, so near that a negative U isn't shown. (0/−1) isn't settled, and came out 1.16 eV above the valence-band top and 0.21 eV below the conduction-band bottom. (−1/−2) isn't settled, and came out 1.20 eV above the valence-band top and 0.17 eV below the conduction-band bottom.", "Counting from the valence-band top, the study from r²SCAN+rVV10's energies, in HSE06's gap of 1.4 eV, has (+3/+2) at 0.59 eV; (+2/0) at 0.90 eV; (0/−1) at 1.12 eV; (−1/−2) at 1.20 eV. That puts (+3/+2) 0.82 eV, (+2/0) 0.51 eV, (0/−1) 0.30 eV and (−1/−2) 0.21 eV below HSE06's conduction-band bottom. Not all of that study's levels are settled.", "At a charge of +3, it has 5 Se at 2.27 to 2.56 Å, where Sb had 5 Se at 2.57 to 2.98 Å, and lies 0.7 Å off the site. At a charge of +2, with one unpaired electron and 69% of the atoms' spin on one W, it has 5 Se at 2.27 to 2.58 Å, where Sb had 5 Se at 2.57 to 2.98 Å, and lies 0.8 Å off the site. At a charge of 0, with three unpaired electrons and 77% of the atoms' spin on one W, it has 5 Se at 2.48 to 2.62 Å, where Sb had 5 Se at 2.57 to 2.98 Å, and lies 0.3 Å off the site. At a charge of −1, with two unpaired electrons and 63% of the atoms' spin on one W, it has 6 Se at 2.57 to 2.64 Å, where Sb had 5 Se at 2.57 to 2.98 Å, and lies 0.4 Å off the site, and one Se atom has moved 1.0 Å towards the defect's site. At a charge of −2, with three unpaired electrons and 74% of the atoms' spin on one W, it has 6 Se at 2.57 to 2.65 Å, where Sb had 5 Se at 2.57 to 2.98 Å, and lies 0.3 Å off the site, and one Se atom has moved 1.2 Å towards the defect's site.", "The defect's own relaxation in DD-RSH-CAM gained 0.02 eV at +3, 0.02 eV at +2, 0.04 eV at +1, 0.03 eV at 0, 0.04 eV at −1, 0.05 eV at −2 and 0.04 eV at −3.", "The following capture's numbers are only for information, and aren't settled, since one of its two states isn't counted as stable. At a charge of +1 the defect can capture an electron from the conduction-band bottom, which frees 0.71 eV. The atoms then move, by 6.3 amu^½ Å in mass-weighted distance, and give 0.47 eV to phonons, so the emission peaks at 0.25 eV. Of that relaxation, 0.10 eV is the correction for the cell's size, mostly for the ions' polarisation beyond it. The motion and its forces are only those within the cell. By the forces that set off that motion, the phonons' mean energy is 16 meV, and so the Huang–Rhys factor is 29. That makes the band 0.20 eV wide at half its height in the cold, and 0.37 eV at 300 K. The two states' parabolas cross 0.03 eV up, which is the classical barrier to capture without light. Any error in DD-RSH-CAM's gap passes into these energies. This capture is at the level (+1/0), 0.66 eV above the valence-band top and 0.71 eV below the conduction-band bottom. That isn't among the levels above, since the state at a charge of +1 misses being stable by 0.07 eV where it comes nearest. In that state, with two unpaired electrons and 77% of the atoms' spin on one W, it has 5 Se at 2.35 to 2.61 Å, where Sb had 5 Se at 2.57 to 2.98 Å, and lies 0.5 Å off the site.", "At a charge of −1 and −3 at least one starting structure didn't settle, or moved atoms too far out for this cell, and is left out. Where W has a partly filled d or f shell, its levels are less sure, since its starting structures and spins come from semilocal functionals, and a hybrid too can misplace such a shell. At a charge of +3 the search's last stage found a form 0.5 eV lower in PBEsol. It isn't counted, since it moved atoms too far out for this cell, may have distorted the crystal as a whole, or didn't settle in r²SCAN+rVV10, so such a state isn't ruled out, and the energy and levels at that charge may be off by as much. At a charge of +2 the search's last stage found a form 0.3 eV lower in PBEsol. It isn't counted, since it moved atoms too far out for this cell, may have distorted the crystal as a whole, or didn't settle in r²SCAN+rVV10, so such a state isn't ruled out, and the energy and levels at that charge may be off by as much. At a charge of +1 the search's last stage found a form 0.4 eV lower in PBEsol. It isn't counted, since it moved atoms too far out for this cell, may have distorted the crystal as a whole, or didn't settle in r²SCAN+rVV10, so such a state isn't ruled out, and the energy and levels at that charge may be off by as much. At a charge of 0 the search's last stage found a form 0.3 eV lower in PBEsol. It isn't counted, since it moved atoms too far out for this cell, may have distorted the crystal as a whole, or didn't settle in r²SCAN+rVV10, so such a state isn't ruled out, and the energy and levels at that charge may be off by as much. That near the conduction-band bottom, and at so high a charge, (−1/−2) may not lie in the gap at all, given the error of the correction for the cell's size."]}, "run_times": ["HSE06 single point, with a search for lower states, in our DFT code, 2 runs (60 atoms): 531 to 1,031 s each on 8 vCPUs (AMD EPYC, Intel Xeon).", "HSE06 relaxation, with a search for lower states, in our DFT code, 11 runs (60 atoms): 521 to 2,064 s each on 8 vCPUs (AMD EPYC, Intel Xeon).", "HSE06 band edges of the host in our DFT code, 2 runs (20 atoms): 35 to 47 s each on 16 vCPUs (AMD EPYC).", "HSE06 relaxation of the host's own cell in our DFT code (20 atoms): 90 s on 8 vCPUs (AMD EPYC).", "DD-RSH-CAM single point, with a search for lower states, in our DFT code, 2 runs (60 atoms): 522 to 1,238 s each on 8 vCPUs (AMD EPYC, Intel Xeon).", "DD-RSH-CAM relaxation, with a search for lower states, in our DFT code, 10 runs (60 atoms): 582 to 2,755 s each on 8 vCPUs (AMD EPYC, Intel Xeon).", "DD-RSH-CAM band edges of the host in our DFT code, 2 runs (20 atoms): 53 to 59 s each on 16 vCPUs (AMD EPYC).", "DD-RSH-CAM relaxation of the host's own cell in our DFT code (20 atoms): 147 s on 8 vCPUs (AMD EPYC).", "HSE06 single point of a reference in our DFT code, 2 runs (1 to 2 atoms): 14 to 79 s each on 8 vCPUs (AMD EPYC, Intel Xeon).", "r²SCAN+rVV10 single point, with a search for lower states, in our DFT code, 6 runs (60 atoms): 96 to 278 s each on 8 vCPUs (AMD EPYC, Intel Xeon).", "r²SCAN+rVV10 single point of a reference in our DFT code, 2 runs (1 to 2 atoms): 3 to 10 s each on 8 vCPUs (AMD EPYC).", "G₀W₀ of the host in our DFT code (20 atoms): 87 s on 16 vCPUs (Intel Xeon).", "G₀W₀ of a doped supercell in our DFT code (60 atoms): 119 s on 16 vCPUs (AMD EPYC)."]}